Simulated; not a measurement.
{"formula": "CoNiZnGe", "space_group": "F-43m", "property": "orbital make-up of the electronic states", "method": {"name": "r²SCAN, with Löwdin's projections of the states", "program": "our DFT code", "known_error": "In our tests on 61 crystals, our DFT code and VASP agreed within 0.05 eV on a centre and 1 point on a share nine times in ten, but another choice of orbitals often changes a share by 10 to 60% of itself, and typically moves a centre by 0.1 eV, or by 0.3 for an early metal's d and 0.7 for a metal's p."}, "notes": ["Our DFT code projects the states on free atoms' orbitals, made orthogonal by Löwdin's method, and our own script averages over energy, so counts and shares are approximate.", "A shell's centre is the mean energy of the middle 80% of its filled states, over all its element's atoms, and its marks are the means around their 10% and 90% points. Its count includes its share of the bonds, so a formally empty shell has one too.", "In our tests against measurement (in arXiv:1505.05245 and arXiv:2007.11150), r²SCAN put the d states of Zn and Cd 1.6 to 3.2 eV too high.", "Energies are from the Fermi level, and states are counted down to −12 eV, or −17 for Zn 3d, Ge 4s and Ge 4p. A shell may have gaps between its marks, so its centre is a mean and needn't be a level. Weight in a distant band can pull a mark far out, and the centre too.", "Densities of states are of both spins, and are converged to about 5%, except beside narrow peaks and in dips. Those at the Fermi level are averaged over about 0.1 eV, so beside a steep edge they take in its tail.", "The rest of the states lies in shells that aren't named, such as most elements' outer s, or in no orbital, as between the atoms. Most metals' empty p shells aren't projected on, so their neighbours' counts and shares take in part of that weight.", "The remaining notes are on the crystal's structure and ground state.", "r²SCAN puts the magnetic metals Cr, Fe and Co too low in energy beside many of their compounds, so one that has been made can seem unstable, most of all where that element is among its competing phases.", "r²SCAN can give a metal moments that are too large, or that the real one lacks, and can choose the wrong order."], "values": {"filled_shells": {"Co 3d": {"electrons_per_atom": 8.0, "centre_eV": -2.27, "lower_mark_eV": -4.4, "upper_mark_eV": -0.9}, "Ni 3d": {"electrons_per_atom": 9.0, "centre_eV": -2.38, "lower_mark_eV": -4.2, "upper_mark_eV": -1.3}, "Zn 3d": {"electrons_per_atom": 10.0, "centre_eV": -7.91, "lower_mark_eV": -8.2, "upper_mark_eV": -7.1}, "Ge 4s": {"electrons_per_atom": 1.5, "centre_eV": -10.18, "lower_mark_eV": -12.0, "upper_mark_eV": -5.3}, "Ge 4p": {"electrons_per_atom": 3.5, "centre_eV": -4.89, "lower_mark_eV": -8.1, "upper_mark_eV": -1.5}}, "states_at_the_fermi_level_per_eV_per_atom": 0.26, "mean_states_per_eV_per_atom_in_ranges_from_the_fermi_level": {"−1.5 to 0 eV": 0.76, "−0.3 to 0 eV": 0.3, "0 to 0.3 eV": 0.24, "0 to 1.5 eV": 0.42}, "shares_at_the_fermi_level_percent": {"Co 3d": 38, "Ni 3d": 21, "Ge 4p": 21, "Ge 4s": 4, "Zn 3d": 1, "the rest": 15}, "states_at_the_fermi_level_per_eV_per_atom_of_its_element": {"Co 3d": 0.39, "Ni 3d": 0.22, "Zn 3d": 0.012, "Ge 4s": 0.04, "Ge 4p": 0.21}}, "structure": {"cell": {"a": 5.742}, "sites": [["Co", "4a", 0, 0, 0], ["Ni", "4b", 0.5, 0.5, 0.5], ["Zn", "4c", 0.25, 0.25, 0.25], ["Ge", "4d", 0.75, 0.75, 0.75]], "relaxed_in": "r²SCAN", "starting_structure": "a calculated one from the Alexandria database"}, "ground_state": {"method": "r²SCAN", "program": "our DFT code", "energy_above_hull_meV_per_atom": 51, "magnetic_order": "ferromagnetic"}, "notes_on_the_results": {"notes": ["Within 1.5 eV of the Fermi level the density of states, per eV and atom and averaged over about 0.1 eV, is highest (1.49) at −1.25 eV. It stays above half of that from −2.83 to −0.93 eV, which reaches beyond those 1.5 eV. Within 1.5 eV of the Fermi level it is lowest (0.22) at +0.30 eV.", "The remaining notes are on the crystal's structure and ground state.", "The crystal's relaxation began in space group I-4m2 with 4 atoms in the primitive cell, and ended within 0.03 Å of the higher symmetry of space group F-43m."]}, "run_times": {"this_property": ["Our DFT code, r²SCAN single point with density of states (4 atoms, 11×11×11 k-mesh, 20×20×20 k-mesh for the density of states, spin-polarised): 53 s on 4 vCPUs (AMD EPYC)."]}}